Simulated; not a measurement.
{"material": "amorphous Ga₀.₆Si₀.₄O₁.₄₆N₀.₁₆ on 4H-SiC", "family": "amorphous insulators on GaN and silicon carbide", "design": {"channel": "4H-SiC", "host": "Ga", "guest": "Si", "share": 0.4, "nitrogen": 0.1}, "what": "one periodic stack of amorphous Ga₀.₆Si₀.₄O₁.₄₆N₀.₁₆ and 4H-SiC(0001), with two interfaces", "formula": "Ga26C120H24N8O73Si137", "method": "Quenched from the melt with the learned potential PET-MAD, and partly relaxed in r²SCAN with the channel's inner planes held. The barriers use this stack's line-up, HSE06 edges for the channel, and dielectric-dependent PBE0 edges for the vibrating glass. The channel is two mirrored halves, whose backs are capped with hydrogen and face each other across a gap.", "check_against_measurements": {"summary": "Barriers for holes were compared with 18 photoemission values from three groups, mostly of simple oxides on GaN. A change of insulator within one group's values was 0.63 eV off, against 1.03 eV for predicting no change, but among the metal oxides alone it was hardly better than predicting no change. Barriers for electrons failed the same check (1.6 eV off, no better than no change), and oxynitrides, the interface's own dipole and the other properties are unchecked.", "properties": {"barrier for holes": {"bar": "missed, with an error in a change of 0.63 eV, where 0.5 was allowed and predicting no change gives 1.03", "least_change_taken_as_resolved": "0.65 eV"}}, "failed": {"barrier for electrons": "an error in a change of 1.63 eV, against a bar of 0.50 and 1.60 for predicting no change"}}, "known_limit": "Against 12 measured cases on GaN and SiC, ten of this method's conduction edges were within about 0.8 eV, as often high as low. MgO's was about 3 eV too low, and that of an oxide of Al and Ti 1.5 eV too high. So a change in the barrier for electrons between insulators was no better than predicting none.", "caveats": ["By our own rule, a cell is partly crystallised if its cations' strongest Bragg peak is over half a perfect crystal's. Glassy ones have 0.15 to 0.4 of it, and some lie between.", "The hybrid's gaps of these glasses can miss those of real films by about 2 eV either way. Silica's is 9.9 eV against a measured 8.9 (Afanas'ev and Stesmans, 2000), and MgO's barriers on GaN are 2.3 eV for holes and 0.1 for electrons, against a measured 1.2 and 2.8 (Supardan and colleagues, 2019)."], "quench_ps": 13.8, "partly_crystallised": false, "strongest_bragg_peak_of_the_cations": 0.22, "barriers_ev": {"electrons": 0.253, "holes": 2.321}, "r2scan_gap_at_one_k_point_ev": 2.152, "largest_force_left_ev_angstrom": 0.036, "structure_from_learned_potential": {"lattice_angstrom": [[9.228, 5.328, 0.0], [-9.228, 5.328, 0.0], [0.0, 0.0, 46.894]], "sites_fractional": [["Si", 0.9985, 0.499, 0.5849], ["Si", 0.1645, 0.8313, 0.5856], ["Si", 0.9969, 0.0015, 0.584], ["Si", 0.173, 0.3346, 0.586], ["Si", 0.3298, 0.6637, 0.5854], ["Si", 0.3292, 0.1617, 0.5837], ["Si", 0.4997, 0.5013, 0.5846], ["Si", 0.6623, 0.8313, 0.585], ["Si", 0.496, 0.0012, 0.5842], ["Si", 0.665, 0.3323, 0.5854], ["Si", 0.833, 0.6761, 0.5863], ["Si", 0.8302, 0.1653, 0.5838], ["C", 0.1639, 0.6644, 0.5713], ["C", 0.3301, 0.9962, 0.5705], ["C", 0.1652, 0.1673, 0.5707], ["C", 0.3332, 0.5004, 0.5711], ["C", 0.4966, 0.8327, 0.5719], ["C", 0.4998, 0.3324, 0.5717], ["C", 0.6662, 0.6679, 0.5712], ["C", 0.829, 0.9988, 0.5708], ["C", 0.6653, 0.1681, 0.5706], ["C", 0.8315, 0.5029, 0.5734], ["C", 0.0, 0.8349, 0.5715], ["C", 0.0013, 0.3326, 0.5725], ["Si", 0.1663, 0.6663, 0.531], ["Si", 0.3324, 0.9988, 0.5307], ["Si", 0.1663, 0.167, 0.5308], ["Si", 0.333, 0.4999, 0.5309], ["Si", 0.4992, 0.833, 0.5312], ["Si", 0.5003, 0.3332, 0.5311], ["Si", 0.6669, 0.6671, 0.531], ["Si", 0.8324, 0.9996, 0.5307], ["Si", 0.6661, 0.167, 0.5306], ["Si", 0.8327, 0.5008, 0.5315], ["Si", 0.0001, 0.8335, 0.5311], ["Si", 0.0008, 0.3333, 0.5313], ["C", 0.1667, 0.5, 0.5174], ["C", 0.3333, 0.8333, 0.5174], ["C", 0.1667, 1.0, 0.5174], ["C", 0.3333, 0.3333, 0.5174], ["C", 0.5, 0.6667, 0.5174], ["C", 0.5, 0.1667, 0.5174], ["C", 0.6667, 0.5, 0.5174], ["C", 0.8333, 0.8333, 0.5174], ["C", 0.6667, 1.0, 0.5174], ["C", 0.8333, 0.3333, 0.5174], ["C", 0.0, 0.6667, 0.5174], ["C", 0.0, 0.1667, 0.5174], ["Si", 0.1667, 0.5, 0.477], ["Si", 0.3333, 0.8333, 0.477], ["Si", 0.1667, 1.0, 0.477], ["Si", 0.3333, 0.3333, 0.477], ["Si", 0.5, 0.6667, 0.477], ["Si", 0.5, 0.1667, 0.477], ["Si", 0.6667, 0.5, 0.477], ["Si", 0.8333, 0.8333, 0.477], ["Si", 0.6667, 1.0, 0.477], ["Si", 0.8333, 0.3333, 0.477], ["Si", 0.0, 0.6667, 0.477], ["Si", 0.0, 0.1667, 0.477], ["C", 0.1667, 0.6667, 0.4635], ["C", 0.3333, 0.0, 0.4635], ["C", 0.1667, 0.1667, 0.4635], ["C", 0.3333, 0.5, 0.4635], ["C", 0.5, 0.8333, 0.4635], ["C", 0.5, 0.3333, 0.4635], ["C", 0.6667, 0.6667, 0.4635], ["C", 0.8333, 0.0, 0.4635], ["C", 0.6667, 0.1667, 0.4635], ["C", 0.8333, 0.5, 0.4635], ["C", 0.0, 0.8333, 0.4635], ["C", 0.0, 0.3333, 0.4635], ["Si", 0.1667, 0.6667, 0.4233], ["Si", 0.3333, 0.0, 0.4233], ["Si", 0.1667, 0.1667, 0.4233], ["Si", 0.3333, 0.5, 0.4233], ["Si", 0.5, 0.8333, 0.4233], ["Si", 0.5, 0.3333, 0.4233], ["Si", 0.6667, 0.6667, 0.4233], ["Si", 0.8333, 0.0, 0.4233], ["Si", 0.6667, 0.1667, 0.4233], ["Si", 0.8333, 0.5, 0.4233], ["Si", 0.0, 0.8333, 0.4233], ["Si", 0.0, 0.3333, 0.4233], ["C", 1.0, 0.5, 0.41], ["C", 0.1667, 0.8333, 0.41], ["C", 0.0, 0.0, 0.41], ["C", 0.1667, 0.3333, 0.41], ["C", 0.3333, 0.6667, 0.41], ["C", 0.3333, 0.1667, 0.41], ["C", 0.5, 0.5, 0.41], ["C", 0.6667, 0.8333, 0.41], ["C", 0.5, 1.0, 0.41], ["C", 0.6667, 0.3333, 0.41], ["C", 0.8333, 0.6667, 0.41], ["C", 0.8333, 0.1667, 0.41], ["Si", 1.0, 0.5, 0.3696], ["Si", 0.1667, 0.8333, 0.3696], ["Si", 0.0, 0.0, 0.3696], ["Si", 0.1667, 0.3333, 0.3696], ["Si", 0.3333, 0.6667, 0.3696], ["Si", 0.3333, 0.1667, 0.3696], ["Si", 0.5, 0.5, 0.3696], ["Si", 0.6667, 0.8333, 0.3696], ["Si", 0.5, 1.0, 0.3696], ["Si", 0.6667, 0.3333, 0.3696], ["Si", 0.8333, 0.6667, 0.3696], ["Si", 0.8333, 0.1667, 0.3696], ["C", 0.1667, 0.6667, 0.3562], ["C", 0.3333, 0.0, 0.3562], ["C", 0.1667, 0.1667, 0.3562], ["C", 0.3333, 0.5, 0.3562], ["C", 0.5, 0.8333, 0.3562], ["C", 0.5, 0.3333, 0.3562], ["C", 0.6667, 0.6667, 0.3562], ["C", 0.8333, 0.0, 0.3562], ["C", 0.6667, 0.1667, 0.3562], ["C", 0.8333, 0.5, 0.3562], ["C", 0.0, 0.8333, 0.3562], ["C", 0.0, 0.3333, 0.3562], ["H", 0.1667, 0.6667, 0.3333], ["H", 0.3333, 0.0, 0.3333], ["H", 0.1667, 0.1667, 0.3333], ["H", 0.3333, 0.5, 0.3333], ["H", 0.5, 0.8333, 0.3333], ["H", 0.5, 0.3333, 0.3333], ["H", 0.6667, 0.6667, 0.3333], ["H", 0.8333, 0.0, 0.3333], ["H", 0.6667, 0.1667, 0.3333], ["H", 0.8333, 0.5, 0.3333], ["H", 0.0, 0.8333, 0.3333], ["H", 0.0, 0.3333, 0.3333], ["Si", 0.9993, 0.5044, 0.0018], ["Si", 0.165, 0.8348, 0.9991], ["Si", 0.0043, 0.0096, 0.0005], ["Si", 0.169, 0.3458, 0.999], ["Si", 0.3361, 0.6698, 0.0002], ["Si", 0.3345, 0.17, 0.9994], ["Si", 0.5014, 0.5024, 0.0002], ["Si", 0.6703, 0.8396, 0.0018], ["Si", 0.5025, 0.0037, 0.9994], ["Si", 0.6703, 0.3365, 0.999], ["Si", 0.8333, 0.6761, 0.0014], ["Si", 0.8374, 0.1711, 0.0006], ["C", 0.1694, 0.6719, 0.0133], ["C", 0.333, 0.0012, 0.0124], ["C", 0.1698, 0.1763, 0.0127], ["C", 0.3363, 0.5042, 0.0136], ["C", 0.5015, 0.8368, 0.0131], ["C", 0.5023, 0.3356, 0.0125], ["C", 0.6652, 0.6698, 0.0142], ["C", 0.8373, 0.0054, 0.0142], ["C", 0.6695, 0.1702, 0.0132], ["C", 0.832, 0.5063, 0.0134], ["C", 0.0031, 0.8405, 0.0135], ["C", 0.0013, 0.3375, 0.0138], ["Si", 0.1675, 0.6682, 0.0537], ["Si", 0.333, 0.9998, 0.0532], ["Si", 0.1672, 0.1688, 0.0533], ["Si", 0.3337, 0.5003, 0.0538], ["Si", 0.4999, 0.8338, 0.0537], ["Si", 0.5004, 0.3334, 0.0533], ["Si", 0.6659, 0.6667, 0.0542], ["Si", 0.8343, 0.0012, 0.0542], ["Si", 0.6671, 0.1673, 0.0535], ["Si", 0.8326, 0.5007, 0.0537], ["Si", 0.001, 0.8348, 0.0539], ["Si", 0.0003, 0.3336, 0.0539], ["C", 0.1667, 0.5, 0.067], ["C", 0.3333, 0.8333, 0.067], ["C", 0.1667, 1.0, 0.067], ["C", 0.3333, 0.3333, 0.067], ["C", 0.5, 0.6667, 0.067], ["C", 0.5, 0.1667, 0.067], ["C", 0.6667, 0.5, 0.067], ["C", 0.8333, 0.8333, 0.067], ["C", 0.6667, 1.0, 0.067], ["C", 0.8333, 0.3333, 0.067], ["C", 0.0, 0.6667, 0.067], ["C", 0.0, 0.1667, 0.067], ["Si", 0.1667, 0.5, 0.1074], ["Si", 0.3333, 0.8333, 0.1074], ["Si", 0.1667, 1.0, 0.1074], ["Si", 0.3333, 0.3333, 0.1074], ["Si", 0.5, 0.6667, 0.1074], ["Si", 0.5, 0.1667, 0.1074], ["Si", 0.6667, 0.5, 0.1074], ["Si", 0.8333, 0.8333, 0.1074], ["Si", 0.6667, 1.0, 0.1074], ["Si", 0.8333, 0.3333, 0.1074], ["Si", 0.0, 0.6667, 0.1074], ["Si", 0.0, 0.1667, 0.1074], ["C", 0.1667, 0.6667, 0.1208], ["C", 0.3333, 0.0, 0.1208], ["C", 0.1667, 0.1667, 0.1208], ["C", 0.3333, 0.5, 0.1208], ["C", 0.5, 0.8333, 0.1208], ["C", 0.5, 0.3333, 0.1208], ["C", 0.6667, 0.6667, 0.1208], ["C", 0.8333, 0.0, 0.1208], ["C", 0.6667, 0.1667, 0.1208], ["C", 0.8333, 0.5, 0.1208], ["C", 0.0, 0.8333, 0.1208], ["C", 0.0, 0.3333, 0.1208], ["Si", 0.1667, 0.6667, 0.1611], ["Si", 0.3333, 0.0, 0.1611], ["Si", 0.1667, 0.1667, 0.1611], ["Si", 0.3333, 0.5, 0.1611], ["Si", 0.5, 0.8333, 0.1611], ["Si", 0.5, 0.3333, 0.1611], ["Si", 0.6667, 0.6667, 0.1611], ["Si", 0.8333, 0.0, 0.1611], ["Si", 0.6667, 0.1667, 0.1611], ["Si", 0.8333, 0.5, 0.1611], ["Si", 0.0, 0.8333, 0.1611], ["Si", 0.0, 0.3333, 0.1611], ["C", 1.0, 0.5, 0.1744], ["C", 0.1667, 0.8333, 0.1744], ["C", 0.0, 0.0, 0.1744], ["C", 0.1667, 0.3333, 0.1744], ["C", 0.3333, 0.6667, 0.1744], ["C", 0.3333, 0.1667, 0.1744], ["C", 0.5, 0.5, 0.1744], ["C", 0.6667, 0.8333, 0.1744], ["C", 0.5, 1.0, 0.1744], ["C", 0.6667, 0.3333, 0.1744], ["C", 0.8333, 0.6667, 0.1744], ["C", 0.8333, 0.1667, 0.1744], ["Si", 1.0, 0.5, 0.2148], ["Si", 0.1667, 0.8333, 0.2148], ["Si", 0.0, 0.0, 0.2148], ["Si", 0.1667, 0.3333, 0.2148], ["Si", 0.3333, 0.6667, 0.2148], ["Si", 0.3333, 0.1667, 0.2148], ["Si", 0.5, 0.5, 0.2148], ["Si", 0.6667, 0.8333, 0.2148], ["Si", 0.5, 1.0, 0.2148], ["Si", 0.6667, 0.3333, 0.2148], ["Si", 0.8333, 0.6667, 0.2148], ["Si", 0.8333, 0.1667, 0.2148], ["C", 0.1667, 0.6667, 0.2282], ["C", 0.3333, 0.0, 0.2282], ["C", 0.1667, 0.1667, 0.2282], ["C", 0.3333, 0.5, 0.2282], ["C", 0.5, 0.8333, 0.2282], ["C", 0.5, 0.3333, 0.2282], ["C", 0.6667, 0.6667, 0.2282], ["C", 0.8333, 0.0, 0.2282], ["C", 0.6667, 0.1667, 0.2282], ["C", 0.8333, 0.5, 0.2282], ["C", 0.0, 0.8333, 0.2282], ["C", 0.0, 0.3333, 0.2282], ["H", 0.1667, 0.6667, 0.251], ["H", 0.3333, 0.0, 0.251], ["H", 0.1667, 0.1667, 0.251], ["H", 0.3333, 0.5, 0.251], ["H", 0.5, 0.8333, 0.251], ["H", 0.5, 0.3333, 0.251], ["H", 0.6667, 0.6667, 0.251], ["H", 0.8333, 0.0, 0.251], ["H", 0.6667, 0.1667, 0.251], ["H", 0.8333, 0.5, 0.251], ["H", 0.0, 0.8333, 0.251], ["H", 0.0, 0.3333, 0.251], ["Si", 0.762, 0.7815, 0.6419], ["N", 0.8424, 0.7086, 0.7133], ["O", 0.1966, 0.03, 0.9083], ["O", 0.9673, 0.2942, 0.6653], ["Si", 0.5288, 0.0273, 0.6881], ["O", 0.1135, 0.2442, 0.8163], ["O", 0.0153, 0.6083, 0.8726], ["O", 0.8398, 0.1652, 0.9652], ["O", 0.3192, 0.2918, 0.8795], ["O", 0.8705, 0.8972, 0.9209], ["Si", 0.7646, 0.7813, 0.9465], ["Ga", 0.3663, 0.4613, 0.6457], ["N", 0.7231, 0.4471, 0.8607], ["N", 0.1548, 0.5827, 0.9198], ["Ga", 0.1762, 0.0129, 0.9463], ["O", 0.435, 0.3381, 0.6643], ["Ga", 0.9527, 0.1187, 0.6778], ["O", 0.8141, 0.1641, 0.6191], ["Ga", 0.0178, 0.4507, 0.6882], ["O", 0.5101, 0.0025, 0.965], ["O", 0.8925, 0.1055, 0.7146], ["O", 0.4105, 0.1684, 0.7809], ["O", 0.3222, 0.3859, 0.7773], ["Ga", 0.1646, 0.6643, 0.6375], ["O", 0.8659, 0.5812, 0.923], ["Ga", 0.5806, 0.7351, 0.841], ["O", 0.6673, 0.3228, 0.6223], ["O", 0.0486, 0.4049, 0.725], ["O", 0.1031, 0.4443, 0.7842], ["O", 0.6754, 0.3234, 0.9644], ["Ga", 0.1611, 0.1385, 0.6366], ["O", 0.9919, 0.0088, 0.6186], ["Ga", 0.3597, 0.2649, 0.7571], ["O", 0.8498, 0.4516, 0.6739], ["Si", 0.4024, 0.8378, 0.8039], ["Ga", 0.7581, 0.5478, 0.6881], ["O", 0.1717, 0.378, 0.9642], ["O", 0.1301, 0.1447, 0.6734], ["O", 0.4304, 0.7525, 0.8292], ["Ga", 0.7316, 0.7889, 0.7004], ["O", 0.3404, 0.2274, 0.7205], ["O", 0.6787, 0.0952, 0.6692], ["O", 0.8406, 0.7264, 0.8773], ["Ga", 0.9273, 0.1033, 0.9348], ["O", 0.2349, 0.743, 0.7904], ["O", 0.1949, 0.3323, 0.6214], ["Si", 0.0628, 0.5029, 0.8886], ["O", 0.7657, 0.3624, 0.8076], ["O", 0.5049, 0.2472, 0.8353], ["O", 0.1552, 0.6319, 0.6763], ["Ga", 0.8806, 0.3856, 0.7784], ["O", 0.8289, 0.703, 0.9668], ["Ga", 0.3533, 0.6894, 0.6914], ["O", 0.3331, 0.6576, 0.9652], ["O", 0.6819, 0.8499, 0.8719], ["Si", 0.6863, 0.3072, 0.8375], ["O", 0.0114, 0.0186, 0.9648], ["Si", 0.8783, 0.6172, 0.8599], ["Si", 0.0852, 0.094, 0.8309], ["Ga", 0.8399, 0.3276, 0.642], ["O", 0.0636, 0.0913, 0.8652], ["O", 0.2249, 0.0754, 0.8248], ["O", 0.3073, 0.7019, 0.731], ["O", 0.409, 0.9816, 0.8179], ["Si", 0.8632, 0.7943, 0.8104], ["O", 0.1577, 0.8125, 0.6202], ["Ga", 0.3141, 0.467, 0.8781], ["O", 0.8262, 0.9152, 0.668], ["O", 0.5051, 0.5099, 0.6189], ["O", 0.7562, 0.0646, 0.9159], ["O", 0.1692, 0.484, 0.8665], ["Ga", 0.7126, 0.4059, 0.9273], ["O", 0.6834, 0.6535, 0.6669], ["Ga", 0.1549, 0.5846, 0.7538], ["O", 0.8276, 0.2284, 0.7574], ["Si", 0.9538, 0.2301, 0.7379], ["O", 0.097, 0.2079, 0.9159], ["O", 0.999, 0.5068, 0.968], ["O", 0.4939, 0.5515, 0.8624], ["Si", 0.5083, 0.5202, 0.9307], ["O", 0.3254, 0.1609, 0.965], ["O", 0.0653, 0.2091, 0.7592], ["Ga", 0.5018, 0.8632, 0.7404], ["O", 0.6402, 0.2217, 0.9128], ["Ga", 0.4815, 0.2134, 0.64], ["O", 0.3448, 0.5279, 0.6789], ["O", 0.6112, 0.4013, 0.7087], ["Ga", 0.663, 0.1243, 0.9437], ["N", 0.3187, 0.1452, 0.6192], ["O", 0.6928, 0.8508, 0.967], ["O", 0.5036, 0.0147, 0.6192], ["Ga", 0.7618, 0.1908, 0.8875], ["N", 0.6636, 0.8355, 0.622], ["Si", 0.385, 0.1175, 0.8136], ["O", 0.5149, 0.8745, 0.7782], ["N", 0.9367, 0.7023, 0.8276], ["Ga", 0.646, 0.9892, 0.6362], ["Ga", 0.8942, 0.6841, 0.7474], ["O", 0.3495, 0.4999, 0.9207], ["O", 0.9287, 0.3494, 0.8973], ["Ga", 0.5338, 0.4011, 0.8707], ["Si", 0.4593, 0.2848, 0.6954], ["O", 0.3124, 0.6474, 0.6203], ["O", 0.5412, 0.4061, 0.9138], ["N", 0.6424, 0.6828, 0.9212], ["N", 0.9754, 0.5803, 0.7642], ["O", 0.9356, 0.9631, 0.8196], ["Si", 0.7532, 0.7899, 0.8937], ["O", 0.4273, 0.8683, 0.6745], ["O", 0.5341, 0.0278, 0.7221], ["O", 0.5055, 0.5037, 0.965], ["O", 0.9326, 0.8029, 0.7784], ["O", 0.5718, 0.7802, 0.715], ["Ga", 0.0375, 0.6394, 0.94], ["Si", 0.1531, 0.3217, 0.7851], ["Si", 0.1689, 0.1495, 0.8928], ["O", 0.7081, 0.1804, 0.8512], ["O", 0.9943, 0.4944, 0.6207], ["O", 0.8316, 0.7063, 0.6212], ["Si", 0.2348, 0.524, 0.9432], ["Ga", 0.0496, 0.6997, 0.7984], ["O", 0.1439, 0.8302, 0.9625], ["O", 0.4712, 0.1445, 0.6793], ["O", 0.6916, 0.7178, 0.8139]]}, "structure_after_r2scan": {"lattice_angstrom": [[9.228, 5.328, 0.0], [-9.228, 5.328, 0.0], [0.0, 0.0, 46.894]], "sites_fractional": [["Si", 0.9985, 0.497, 0.5843], ["Si", 0.1639, 0.8284, 0.5855], ["Si", 0.9967, 0.9993, 0.5837], ["Si", 0.1728, 0.3318, 0.5857], ["Si", 0.3294, 0.6616, 0.5851], ["Si", 0.3281, 0.1589, 0.5832], ["Si", 0.4993, 0.4987, 0.5843], ["Si", 0.6627, 0.8278, 0.5845], ["Si", 0.4963, 0.9992, 0.5836], ["Si", 0.6645, 0.33, 0.5849], ["Si", 0.8326, 0.6725, 0.5856], ["Si", 0.8294, 0.1623, 0.5832], ["C", 0.1637, 0.6625, 0.571], ["C", 0.3301, 0.9938, 0.5703], ["C", 0.1646, 0.165, 0.5703], ["C", 0.3331, 0.4986, 0.571], ["C", 0.4969, 0.831, 0.5719], ["C", 0.499, 0.3302, 0.5715], ["C", 0.6657, 0.6646, 0.5707], ["C", 0.8287, 0.9963, 0.5706], ["C", 0.6649, 0.166, 0.5703], ["C", 0.8313, 0.5005, 0.5731], ["C", 0.9999, 0.8329, 0.5714], ["C", 0.0007, 0.3302, 0.5724], ["Si", 0.1662, 0.666, 0.5309], ["Si", 0.3324, 0.9982, 0.5306], ["Si", 0.1663, 0.1666, 0.5306], ["Si", 0.333, 0.4995, 0.5309], ["Si", 0.4993, 0.8327, 0.5311], ["Si", 0.5002, 0.3328, 0.531], ["Si", 0.6667, 0.6666, 0.5308], ["Si", 0.8323, 0.9992, 0.5306], ["Si", 0.6659, 0.1666, 0.5304], ["Si", 0.8326, 0.5004, 0.5314], ["Si", 0.0002, 0.8332, 0.5311], ["Si", 0.0009, 0.3328, 0.5312], ["C", 0.1667, 0.5, 0.5174], ["C", 0.3333, 0.8333, 0.5174], ["C", 0.1667, 1.0, 0.5174], ["C", 0.3333, 0.3333, 0.5174], ["C", 0.5, 0.6667, 0.5174], ["C", 0.5, 0.1667, 0.5174], ["C", 0.6667, 0.5, 0.5174], ["C", 0.8333, 0.8333, 0.5174], ["C", 0.6667, 1.0, 0.5174], ["C", 0.8333, 0.3333, 0.5174], ["C", 0.0, 0.6667, 0.5174], ["C", 0.0, 0.1667, 0.5174], ["Si", 0.1667, 0.5, 0.477], ["Si", 0.3333, 0.8333, 0.477], ["Si", 0.1667, 1.0, 0.477], ["Si", 0.3333, 0.3333, 0.477], ["Si", 0.5, 0.6667, 0.477], ["Si", 0.5, 0.1667, 0.477], ["Si", 0.6667, 0.5, 0.477], ["Si", 0.8333, 0.8333, 0.477], ["Si", 0.6667, 1.0, 0.477], ["Si", 0.8333, 0.3333, 0.477], ["Si", 0.0, 0.6667, 0.477], ["Si", 0.0, 0.1667, 0.477], ["C", 0.1667, 0.6667, 0.4635], ["C", 0.3333, 0.0, 0.4635], ["C", 0.1667, 0.1667, 0.4635], ["C", 0.3333, 0.5, 0.4635], ["C", 0.5, 0.8333, 0.4635], ["C", 0.5, 0.3333, 0.4635], ["C", 0.6667, 0.6667, 0.4635], ["C", 0.8333, 0.0, 0.4635], ["C", 0.6667, 0.1667, 0.4635], ["C", 0.8333, 0.5, 0.4635], ["C", 0.0, 0.8333, 0.4635], ["C", 0.0, 0.3333, 0.4635], ["Si", 0.1667, 0.6667, 0.4233], ["Si", 0.3333, 0.0, 0.4233], ["Si", 0.1667, 0.1667, 0.4233], ["Si", 0.3333, 0.5, 0.4233], ["Si", 0.5, 0.8333, 0.4233], ["Si", 0.5, 0.3333, 0.4233], ["Si", 0.6667, 0.6667, 0.4233], ["Si", 0.8333, 0.0, 0.4233], ["Si", 0.6667, 0.1667, 0.4233], ["Si", 0.8333, 0.5, 0.4233], ["Si", 0.0, 0.8333, 0.4233], ["Si", 0.0, 0.3333, 0.4233], ["C", 1.0, 0.5, 0.41], ["C", 0.1667, 0.8333, 0.41], ["C", 0.0, 0.0, 0.41], ["C", 0.1667, 0.3333, 0.41], ["C", 0.3333, 0.6667, 0.41], ["C", 0.3333, 0.1667, 0.41], ["C", 0.5, 0.5, 0.41], ["C", 0.6667, 0.8333, 0.41], ["C", 0.5, 1.0, 0.41], ["C", 0.6667, 0.3333, 0.41], ["C", 0.8333, 0.6667, 0.41], ["C", 0.8333, 0.1667, 0.41], ["Si", 1.0, 0.5, 0.3696], ["Si", 0.1667, 0.8333, 0.3696], ["Si", 0.0, 0.0, 0.3696], ["Si", 0.1667, 0.3333, 0.3696], ["Si", 0.3333, 0.6667, 0.3696], ["Si", 0.3333, 0.1667, 0.3696], ["Si", 0.5, 0.5, 0.3696], ["Si", 0.6667, 0.8333, 0.3696], ["Si", 0.5, 1.0, 0.3696], ["Si", 0.6667, 0.3333, 0.3696], ["Si", 0.8333, 0.6667, 0.3696], ["Si", 0.8333, 0.1667, 0.3696], ["C", 0.1667, 0.6667, 0.3562], ["C", 0.3333, 0.0, 0.3562], ["C", 0.1667, 0.1667, 0.3562], ["C", 0.3333, 0.5, 0.3562], ["C", 0.5, 0.8333, 0.3562], ["C", 0.5, 0.3333, 0.3562], ["C", 0.6667, 0.6667, 0.3562], ["C", 0.8333, 0.0, 0.3562], ["C", 0.6667, 0.1667, 0.3562], ["C", 0.8333, 0.5, 0.3562], ["C", 0.0, 0.8333, 0.3562], ["C", 0.0, 0.3333, 0.3562], ["H", 0.1667, 0.6667, 0.3333], ["H", 0.3333, 0.0, 0.3333], ["H", 0.1667, 0.1667, 0.3333], ["H", 0.3333, 0.5, 0.3333], ["H", 0.5, 0.8333, 0.3333], ["H", 0.5, 0.3333, 0.3333], ["H", 0.6667, 0.6667, 0.3333], ["H", 0.8333, 0.0, 0.3333], ["H", 0.6667, 0.1667, 0.3333], ["H", 0.8333, 0.5, 0.3333], ["H", 0.0, 0.8333, 0.3333], ["H", 0.0, 0.3333, 0.3333], ["Si", 0.9989, 0.5013, 0.0014], ["Si", 0.1645, 0.831, 0.9991], ["Si", 0.0035, 0.0062, 0.0002], ["Si", 0.1686, 0.3421, 0.9991], ["Si", 0.3353, 0.6665, 0.9999], ["Si", 0.3341, 0.1673, 0.9992], ["Si", 0.501, 0.4997, 0.0005], ["Si", 0.6703, 0.8367, 0.0013], ["Si", 0.5018, 0.0009, 0.9992], ["Si", 0.6694, 0.3337, 0.9994], ["Si", 0.8327, 0.6724, 0.0012], ["Si", 0.837, 0.1688, 0.0004], ["C", 0.169, 0.6688, 0.0132], ["C", 0.3326, 0.9987, 0.0123], ["C", 0.1691, 0.1732, 0.0125], ["C", 0.3359, 0.5017, 0.0135], ["C", 0.5013, 0.8341, 0.0127], ["C", 0.5015, 0.3332, 0.0126], ["C", 0.6652, 0.6675, 0.0141], ["C", 0.8367, 0.0028, 0.0139], ["C", 0.6689, 0.1674, 0.0132], ["C", 0.8323, 0.504, 0.0133], ["C", 0.0023, 0.8375, 0.0132], ["C", 0.001, 0.335, 0.0137], ["Si", 0.1675, 0.6677, 0.0536], ["Si", 0.3329, 0.9993, 0.0531], ["Si", 0.167, 0.1683, 0.0533], ["Si", 0.3336, 0.4999, 0.0537], ["Si", 0.4999, 0.8331, 0.0534], ["Si", 0.5001, 0.3329, 0.0533], ["Si", 0.6659, 0.6663, 0.0541], ["Si", 0.8343, 0.0007, 0.054], ["Si", 0.667, 0.1667, 0.0535], ["Si", 0.8325, 0.5005, 0.0536], ["Si", 0.0008, 0.8343, 0.0537], ["Si", 0.0001, 0.3331, 0.0538], ["C", 0.1667, 0.5, 0.067], ["C", 0.3333, 0.8333, 0.067], ["C", 0.1667, 1.0, 0.067], ["C", 0.3333, 0.3333, 0.067], ["C", 0.5, 0.6667, 0.067], ["C", 0.5, 0.1667, 0.067], ["C", 0.6667, 0.5, 0.067], ["C", 0.8333, 0.8333, 0.067], ["C", 0.6667, 1.0, 0.067], ["C", 0.8333, 0.3333, 0.067], ["C", 0.0, 0.6667, 0.067], ["C", 0.0, 0.1667, 0.067], ["Si", 0.1667, 0.5, 0.1074], ["Si", 0.3333, 0.8333, 0.1074], ["Si", 0.1667, 1.0, 0.1074], ["Si", 0.3333, 0.3333, 0.1074], ["Si", 0.5, 0.6667, 0.1074], ["Si", 0.5, 0.1667, 0.1074], ["Si", 0.6667, 0.5, 0.1074], ["Si", 0.8333, 0.8333, 0.1074], ["Si", 0.6667, 1.0, 0.1074], ["Si", 0.8333, 0.3333, 0.1074], ["Si", 0.0, 0.6667, 0.1074], ["Si", 0.0, 0.1667, 0.1074], ["C", 0.1667, 0.6667, 0.1208], ["C", 0.3333, 0.0, 0.1208], ["C", 0.1667, 0.1667, 0.1208], ["C", 0.3333, 0.5, 0.1208], ["C", 0.5, 0.8333, 0.1208], ["C", 0.5, 0.3333, 0.1208], ["C", 0.6667, 0.6667, 0.1208], ["C", 0.8333, 0.0, 0.1208], ["C", 0.6667, 0.1667, 0.1208], ["C", 0.8333, 0.5, 0.1208], ["C", 0.0, 0.8333, 0.1208], ["C", 0.0, 0.3333, 0.1208], ["Si", 0.1667, 0.6667, 0.1611], ["Si", 0.3333, 0.0, 0.1611], ["Si", 0.1667, 0.1667, 0.1611], ["Si", 0.3333, 0.5, 0.1611], ["Si", 0.5, 0.8333, 0.1611], ["Si", 0.5, 0.3333, 0.1611], ["Si", 0.6667, 0.6667, 0.1611], ["Si", 0.8333, 0.0, 0.1611], ["Si", 0.6667, 0.1667, 0.1611], ["Si", 0.8333, 0.5, 0.1611], ["Si", 0.0, 0.8333, 0.1611], ["Si", 0.0, 0.3333, 0.1611], ["C", 1.0, 0.5, 0.1744], ["C", 0.1667, 0.8333, 0.1744], ["C", 0.0, 0.0, 0.1744], ["C", 0.1667, 0.3333, 0.1744], ["C", 0.3333, 0.6667, 0.1744], ["C", 0.3333, 0.1667, 0.1744], ["C", 0.5, 0.5, 0.1744], ["C", 0.6667, 0.8333, 0.1744], ["C", 0.5, 1.0, 0.1744], ["C", 0.6667, 0.3333, 0.1744], ["C", 0.8333, 0.6667, 0.1744], ["C", 0.8333, 0.1667, 0.1744], ["Si", 1.0, 0.5, 0.2148], ["Si", 0.1667, 0.8333, 0.2148], ["Si", 0.0, 0.0, 0.2148], ["Si", 0.1667, 0.3333, 0.2148], ["Si", 0.3333, 0.6667, 0.2148], ["Si", 0.3333, 0.1667, 0.2148], ["Si", 0.5, 0.5, 0.2148], ["Si", 0.6667, 0.8333, 0.2148], ["Si", 0.5, 1.0, 0.2148], ["Si", 0.6667, 0.3333, 0.2148], ["Si", 0.8333, 0.6667, 0.2148], ["Si", 0.8333, 0.1667, 0.2148], ["C", 0.1667, 0.6667, 0.2282], ["C", 0.3333, 0.0, 0.2282], ["C", 0.1667, 0.1667, 0.2282], ["C", 0.3333, 0.5, 0.2282], ["C", 0.5, 0.8333, 0.2282], ["C", 0.5, 0.3333, 0.2282], ["C", 0.6667, 0.6667, 0.2282], ["C", 0.8333, 0.0, 0.2282], ["C", 0.6667, 0.1667, 0.2282], ["C", 0.8333, 0.5, 0.2282], ["C", 0.0, 0.8333, 0.2282], ["C", 0.0, 0.3333, 0.2282], ["H", 0.1667, 0.6667, 0.251], ["H", 0.3333, 0.0, 0.251], ["H", 0.1667, 0.1667, 0.251], ["H", 0.3333, 0.5, 0.251], ["H", 0.5, 0.8333, 0.251], ["H", 0.5, 0.3333, 0.251], ["H", 0.6667, 0.6667, 0.251], ["H", 0.8333, 0.0, 0.251], ["H", 0.6667, 0.1667, 0.251], ["H", 0.8333, 0.5, 0.251], ["H", 0.0, 0.8333, 0.251], ["H", 0.0, 0.3333, 0.251], ["Si", 0.7542, 0.7652, 0.6415], ["N", 0.8342, 0.6856, 0.7131], ["O", 0.1972, 0.0162, 0.9087], ["O", 0.9583, 0.2769, 0.6643], ["Si", 0.5202, 0.0009, 0.6881], ["O", 0.1175, 0.223, 0.815], ["O", 0.0118, 0.5891, 0.8717], ["O", 0.8401, 0.1608, 0.9649], ["O", 0.3208, 0.2771, 0.8794], ["O", 0.8703, 0.8841, 0.9201], ["Si", 0.7629, 0.7727, 0.9462], ["Ga", 0.3696, 0.4421, 0.6457], ["N", 0.7173, 0.4278, 0.8602], ["N", 0.1535, 0.5723, 0.9194], ["Ga", 0.1776, 0.0051, 0.9467], ["O", 0.4349, 0.3185, 0.6633], ["Ga", 0.9449, 0.1013, 0.6768], ["O", 0.8098, 0.1574, 0.6185], ["Ga", 0.0129, 0.4319, 0.6876], ["O", 0.508, 0.9974, 0.9647], ["O", 0.886, 0.0846, 0.7138], ["O", 0.411, 0.1471, 0.7789], ["O", 0.3183, 0.3622, 0.7744], ["Ga", 0.166, 0.6608, 0.6375], ["O", 0.8663, 0.5689, 0.9218], ["Ga", 0.5798, 0.7176, 0.841], ["O", 0.6663, 0.3152, 0.6217], ["O", 0.0423, 0.3823, 0.7243], ["O", 0.1, 0.4198, 0.7832], ["O", 0.6743, 0.3196, 0.9649], ["Ga", 0.1603, 0.1318, 0.6362], ["O", 0.9912, 0.0076, 0.6181], ["Ga", 0.359, 0.2415, 0.755], ["O", 0.8467, 0.4382, 0.6731], ["Si", 0.3977, 0.8109, 0.8033], ["Ga", 0.7485, 0.5266, 0.6875], ["O", 0.1714, 0.3702, 0.964], ["O", 0.125, 0.1336, 0.6729], ["O", 0.4261, 0.7286, 0.829], ["Ga", 0.7287, 0.7713, 0.7], ["O", 0.3341, 0.1981, 0.7187], ["O", 0.6726, 0.0643, 0.6705], ["O", 0.8343, 0.7068, 0.8766], ["Ga", 0.9287, 0.0939, 0.9348], ["O", 0.2292, 0.7172, 0.7902], ["O", 0.1965, 0.3264, 0.621], ["Si", 0.0639, 0.4894, 0.8883], ["O", 0.7698, 0.3451, 0.8082], ["O", 0.5034, 0.2245, 0.833], ["O", 0.1502, 0.6123, 0.6757], ["Ga", 0.8779, 0.363, 0.7781], ["O", 0.8279, 0.695, 0.9663], ["Ga", 0.3465, 0.667, 0.6906], ["O", 0.3311, 0.6515, 0.9648], ["O", 0.6852, 0.838, 0.8709], ["Si", 0.6817, 0.2869, 0.8373], ["O", 0.0111, 0.0135, 0.9642], ["Si", 0.8737, 0.5975, 0.8597], ["Si", 0.0884, 0.0725, 0.8297], ["Ga", 0.8432, 0.3262, 0.6402], ["O", 0.0714, 0.0716, 0.864], ["O", 0.2234, 0.0488, 0.822], ["O", 0.3005, 0.676, 0.7304], ["O", 0.4105, 0.9597, 0.8156], ["Si", 0.8604, 0.7742, 0.81], ["O", 0.1568, 0.808, 0.6201], ["Ga", 0.3138, 0.4516, 0.8786], ["O", 0.8248, 0.8961, 0.6677], ["O", 0.5071, 0.5083, 0.6186], ["O", 0.7563, 0.0513, 0.916], ["O", 0.1729, 0.4732, 0.8663], ["Ga", 0.7124, 0.3968, 0.9285], ["O", 0.6771, 0.6355, 0.6665], ["Ga", 0.1497, 0.5606, 0.7532], ["O", 0.8211, 0.2071, 0.7566], ["Si", 0.947, 0.208, 0.7373], ["O", 0.0946, 0.1936, 0.9142], ["O", 0.999, 0.4998, 0.9676], ["O", 0.4947, 0.5374, 0.8629], ["Si", 0.5071, 0.5114, 0.9311], ["O", 0.3247, 0.1572, 0.9647], ["O", 0.0568, 0.184, 0.7584], ["Ga", 0.4938, 0.8362, 0.7398], ["O", 0.6462, 0.2149, 0.9134], ["Ga", 0.4789, 0.1809, 0.6381], ["O", 0.3395, 0.5068, 0.6783], ["O", 0.6052, 0.3778, 0.7082], ["Ga", 0.6637, 0.1117, 0.9437], ["N", 0.3169, 0.1393, 0.6187], ["O", 0.6932, 0.845, 0.9664], ["O", 0.5048, 0.0138, 0.6193], ["Ga", 0.7621, 0.1785, 0.8877], ["N", 0.6629, 0.8272, 0.6215], ["Si", 0.3861, 0.0951, 0.8116], ["O", 0.5078, 0.8398, 0.7775], ["N", 0.9314, 0.6803, 0.8272], ["Ga", 0.6478, 0.9813, 0.6356], ["Ga", 0.8888, 0.6614, 0.747], ["O", 0.3479, 0.4888, 0.9208], ["O", 0.9332, 0.333, 0.8963], ["Ga", 0.5349, 0.3891, 0.8723], ["Si", 0.4552, 0.2609, 0.694], ["O", 0.3128, 0.6474, 0.6199], ["O", 0.5412, 0.3968, 0.9147], ["N", 0.6401, 0.6733, 0.9209], ["N", 0.9713, 0.5575, 0.7636], ["O", 0.9366, 0.944, 0.8185], ["Si", 0.7526, 0.7761, 0.8933], ["O", 0.4125, 0.8453, 0.6739], ["O", 0.5206, 0.0002, 0.7221], ["O", 0.5055, 0.4997, 0.9652], ["O", 0.9284, 0.7794, 0.778], ["O", 0.5662, 0.761, 0.7134], ["Ga", 0.037, 0.6309, 0.9397], ["Si", 0.1509, 0.2978, 0.7837], ["Si", 0.1699, 0.1336, 0.8923], ["O", 0.7037, 0.1615, 0.8516], ["O", 0.9952, 0.4911, 0.6202], ["O", 0.83, 0.6989, 0.6206], ["Si", 0.234, 0.5161, 0.9432], ["Ga", 0.0436, 0.675, 0.7982], ["O", 0.1442, 0.8237, 0.9625], ["O", 0.4693, 0.1222, 0.6781], ["O", 0.689, 0.7004, 0.8135]]}, "definitions": "The barrier for holes is the channel's valence edge less the insulator's, and that for electrons is the insulator's conduction edge less the channel's. By our own rule, the glass's valence edge passes over one filled level for every 20 anions, which in oxides usually puts it 0.2 to 0.7 eV under the highest, and with nitrogen can put it further. Its conduction edge passes over up to as many empty levels that are spread over fewer than ten atoms.", "run_times": ["r²SCAN and HSE06 on the channel's crystal (8 atoms): 8 s on 16 vCPUs (Intel Xeon).", "melt, quench and vibrations of the glass with PET-MAD, 6 runs (118 atoms): 1,770 to 1,941 s each on 4 vCPUs (Intel Xeon).", "r²SCAN relaxation of the glass in the DFT code, 6 runs (118 atoms): 139 to 835 s each on 16 vCPUs (AMD EPYC).", "levels of the glass in the DFT code, once with HSE06 and twice with dielectric-dependent PBE0, 6 runs (118 atoms): 294 to 612 s each on 16 vCPUs (AMD EPYC).", "melt and quench of the insulator on the channel with PET-MAD, 10 runs (292 atoms): 551 to 3,168 s each on 16 vCPUs (AMD EPYC, Intel Xeon).", "r²SCAN relaxation of the stack in the DFT code, 10 runs (388 atoms): 219 to 612 s each on 16 vCPUs (Intel Xeon)."]}